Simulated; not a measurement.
{"formula": "ScPdCuIn", "space_group": "F-43m", "property": "Bader charges", "method": {"name": "r²SCAN, with Bader's analysis of the density", "program": "our DFT code", "known_error": "In our tests on over 100 crystals, our DFT code's and VASP's mean charges of an element differed by 0.01 e in the median, and by about 0.3 e at most, in perchlorates, where our DFT code's match a calculation with all the electrons."}, "notes": ["A Bader charge is not an oxidation state: in a salt it's usually smaller, and in an alloy it also counts how the atoms share the space.", "Our own script averages the atoms' charges, and gives any maximum of the density on a bond between two like atoms of a non-metal or metalloid to those atoms.", "Electrons between the atoms, as in an electride, count as an atom's unless the density has a maximum there."], "structure": {"cell": {"a": 6.464}, "sites": [["Sc", "4a", 0, 0, 0], ["Pd", "4c", 0.25, 0.25, 0.25], ["Cu", "4d", 0.75, 0.75, 0.75], ["In", "4b", 0.5, 0.5, 0.5]], "relaxed_in": "r²SCAN", "starting_structure": "a calculated one from the Open Quantum Materials Database"}, "values": {"mean_charges_e": {"Sc": 1.58, "Pd": -1.15, "Cu": -0.52, "In": 0.09}, "mean_basin_volumes_Å3": {"Sc": 10.8, "Pd": 21.4, "Cu": 16.4, "In": 18.9}}, "ground_state": {"method": "r²SCAN", "program": "our DFT code", "energy_above_hull_meV_per_atom": 40, "magnetic_order": "none"}, "run_times": {"this_property": ["Our DFT code, r²SCAN single point with Bader charges (4 atoms, 15×15×15 k-mesh): 17 s on 4 vCPUs (AMD EPYC)."]}}